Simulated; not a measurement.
{"step": "(CH3)3CNH* → CH3C(CH3)NH* + CH3*", "face": "HfN(100)", "about": "Part of a network of reactions for the thermal atomic layer deposition of HfN on itself. The slab was cut from the crystal at rev-vdW-DF2's lattice (a = 4.529 Å), and is 6.9 Å thick, with its lowest 50% of atoms held and Hf and N outermost. In rev-vdW-DF2 it had the lowest surface energy of 6 endings with the film's own formula, of 6 low-index faces that aren't polar, each in its smallest cell. In rev-vdW-DF2's tests of this slab with Cl, CO and an adatom, a finer k-mesh than the energies' moved an energy of adsorption by up to 0.02 eV (1.1%), a wider cell (where the site was the same) by 0.01 eV (0.6%), and more held layers by 0.07 eV (3.0%), where the percentages are of those energies' mean size. Its low work function can bring the program's warning of density in the vacuum, but 7.5 Å more vacuum moved the energies of NH₃, NH₂ and Br by at most 0.001 eV (0.1% of their binding). Vibrations are taken on a rigid slab, so by the reduced mass the stretch of a bond to one of its N, other than H's, can be a quarter or more too low.", "method": "Plane-wave PAW DFT in our DFT code. rev-vdW-DF2 made the structures and vibrations, from starts that learned potentials proposed, and r²SCAN+rVV10, optB88-vdW and RPBE are single points on those structures. optB88-vdW is close kin to rev-vdW-DF2, so their agreement shows little, and RPBE has no dispersion, so it binds large fragments too weakly. A star marks what is adsorbed. Each fragment is alone in its cell on a clean face, where a film that grows is crowded and rough. Energies are electronic, with no zero-point energy unless they say so. The slab is Hf40N40, with its lowest 40 atoms held, in a cell of 1.03 nm² by 25 Å, with a dipole correction. Its k-mesh is 2×2 shifted for structures and 3×3 for energies, which are extrapolated from a Gaussian smearing of 0.2 eV. Each energy had a search for lower electronic states. rev-vdW-DF2's also tested for a magnet, and the other methods have spin only where it found one. Wavenumbers are with the slab held still, so by the reduced mass the stretch of a bond to one of its atoms is too low, by up to about half where that atom is much the lighter. Reactants and products are each at their lowest found, and apart, from runs that aren't among those timed here. Atoms count as bonded within 1.22 times the sum of their covalent radii plus 0.1 Å, and hollows of different stacking aren't told apart.", "search": "The learned potential PET-MAD began 18 scans and 40 guesses with the bonds half made, and refined the lowest, which it also tried at 24 other places. Another learned potential climbed from 32 copies of the lowest tops. DFT tried 2 of the lowest paths, and a lower one may exist. Moves between sites and conformers are taken to be faster than the step. One calculator jumped between all these structures, which is the likely cause of any warning on its trajectory's energy.", "known_errors": ["Against 15 barriers of small molecules on Ru, Rh, Ir and NiAl, derived from measurements (three are those of functionals that match molecular beams, one of them RPBE), the mean absolute error was 0.41 eV (46% of the mean size) in rev-vdW-DF2, 0.50 (55%) in r²SCAN+rVV10, 0.35 (39%) in optB88-vdW and 0.16 (18%) in RPBE. On average rev-vdW-DF2 put the 7 from the gas 0.56 eV (77%) too low, the 5 splittings on the surface 0.29 eV (31%) too low and the 3 recombinations 0.28 eV (22%) too high. In rev-vdW-DF2, 29 differences between them of over 0.2 eV (0.87 on average) were 58% off, and 86% had the right sign. So rev-vdW-DF2 missed our pass mark (0.2 eV and 25%, with differences under 50% off and 85% right in sign). RPBE met it. Trends between faces are barely tested. No measured case had a halogen, a precursor or a large ligand, or was on Mo or a silicide.", "A random 162 steps were searched again on PET-MAD alone, about three times as hard and from another seed. In rev-vdW-DF2 its top was over 0.1 eV lower (about 14% of a typical barrier) in 24, and that much higher in 11. Only 10 of the lower ones were converged saddles that lead to the products, and those were at most 0.5 eV lower.", "As a test of the program alone, VASP made r²SCAN+rVV10 single points on the same structures for 1099 steps of smaller fragments without spin. Its barriers differed from our DFT code's by a mean 0.004 eV (0.6% of their mean size), and by at most 0.03."], "outcome": "The top is a saddle that was converged on DFT's forces, with a negative curvature along its mode. DFT relaxations from its two sides gave the structures before and after it. Those could stop at 0.05 eV/Å, so either may be a shelf and no true minimum.", "top_above_the_reactants_eV": {"rev-vdW-DF2": 1.37, "r²SCAN+rVV10": 1.42, "optB88-vdW": 1.35, "RPBE": 1.45, "range": "0.10 eV, 7% of their mean size (0.07 eV without RPBE)"}, "reaction_energy_eV": {"rev-vdW-DF2": 0.05, "r²SCAN+rVV10": -0.26, "optB88-vdW": -0.11, "RPBE": 0.03, "range": "0.31 eV, 276% of their mean size (0.31 eV without RPBE)", "signs": "differ"}, "rates": {"about": "By transition-state theory, at kT/h over the highest in free energy of the top and the two sides, with no tunnelling, diffusion or count of equivalent paths. Where two fragments meet, a constant is per site, and is to be multiplied by both coverages. The adsorbate's atoms vibrate harmonically on a rigid slab, with imaginary modes and those under 50 cm⁻¹ raised to that, which understates the entropy of what is loosely bound.", "°C": [200, 300, 400], "forward": {"rev-vdW-DF2_zero_point_change_to_the_top_eV": -0.09, "rev-vdW-DF2_prefactor_over_the_top_at_300_°C_per_s": "5.9e+12", "log10_rate_constant_per_s": {"rev-vdW-DF2": [-0.9, 1.6, 3.3], "r²SCAN+rVV10": [-1.5, 1.1, 2.9], "optB88-vdW": [-0.7, 1.7, 3.4], "RPBE": [-1.8, 0.8, 2.6], "range": [1.1, 0.9, 0.8], "range_without_RPBE": [0.8, 0.6, 0.5]}}, "backward": {"rev-vdW-DF2_zero_point_change_to_the_top_eV": 0.1, "rev-vdW-DF2_prefactor_over_the_top_at_300_°C_per_s": "1.4e+12", "log10_rate_constant_per_s": {"rev-vdW-DF2": [-2.9, -0.3, 1.5], "r²SCAN+rVV10": [-6.8, -3.5, -1.2], "optB88-vdW": [-4.5, -1.6, 0.4], "RPBE": [-4.1, -1.3, 0.7], "range": [3.9, 3.2, 2.7], "range_without_RPBE": [3.9, 3.2, 2.7]}}}, "in_rev-vdW-DF2": {"apart": {"(CH3)3CNH*": "N to 1 Hf", "CH3*": "C to 1 Hf", "CH3C(CH3)NH*": "C to 1 Hf; N to 1 Hf"}, "along_the_path": {"before": {"eV_against_the_top_on_the_structures_mesh": -1.33, "parting_C5–C10_Å": 1.54, "bonded": "N to 1 Hf"}, "top": {"eV_against_the_top_on_the_structures_mesh": 0.0, "parting_C5–C10_Å": 2.26, "bonded": "C to 1 Hf; H to 1 Hf; N to 1 Hf"}, "after": {"eV_against_the_top_on_the_structures_mesh": -0.99, "parting_C5–C10_Å": 3.74, "bonded": "C to 1 Hf; N to 1 Hf"}}, "at_the_top": {"bonds_to_the_slab_Å": {"C10–Hf(s)": [2.52], "H12–Hf(s)": [2.31], "N14–Hf(s)": [2.23]}, "own_bonds_Å": {"C1–C5": 1.51, "C5–C6": 1.51, "C5–N14": 1.35}, "bader_charge_e": -0.7, "bader_charges_e": {"C1": 0.03, "C5": 0.54, "C6": 0.04, "C10": -0.41, "N14": -1.21}, "work_function_eV": {"clean": 2.87, "with_it": 2.69}, "d_band_centre_of_the_bonded_atoms_when_clean_eV": 1.44, "largest_move_of_a_slab_atom_Å": 0.18, "wavenumbers_cm-1": "539i 60 82 109 147 175 209 221 233 258 287 328 404 439 519 538 658 687 809 865 909 968 1030 1057 1138 1290 1325 1346 1353 1368 1377 1418 1420 1438 1449 2903 2906 2957 2989 2992 3019 3034 3149 3199 3314", "structure_Å": "C1 0.00 0.00 3.40; H2 0.01 -1.00 3.86; H3 -0.49 -0.09 2.41; H4 -0.60 0.67 4.02; C5 1.42 0.48 3.26; C6 2.11 0.78 4.57; H7 2.29 -0.17 5.11; H8 1.50 1.43 5.21; H9 3.09 1.26 4.40; C10 1.05 2.58 2.49; H11 2.13 2.58 2.42; H12 0.42 1.86 1.97; H13 0.56 3.27 3.18; N14 2.15 -0.05 2.26; H15 3.16 0.05 2.47; Hf(s) 1.00 2.91 0.00; Hf(s) 2.00 -0.17 0.03"}}, "run_times": ["a search for a fragment's poses with the learned potential PET-MAD (95 atoms): 625 s on 16 vCPUs (Intel Xeon).", "a search for a step's saddles with the learned potential PET-MAD (95 atoms): 1,146 s on 16 vCPUs (Intel Xeon).", "rev-vdW-DF2 search for a saddle and its ends in our DFT code, with the learned potential PET-MAD choosing the steps (95 atoms): 1,578 s on 16 vCPUs (Intel Xeon).", "rev-vdW-DF2 relaxation of a slab in our DFT code (80 atoms): 41 s on 16 vCPUs (AMD EPYC).", "rev-vdW-DF2 single point on a slab in our DFT code, with a search for lower electronic states, 3 runs (80 to 95 atoms): 50 to 641 s each on 16 vCPUs (AMD EPYC, Intel Xeon).", "r²SCAN+rVV10 single point on a slab in our DFT code, with a search for lower electronic states, 2 runs (80 to 95 atoms): 185 to 294 s each on 16 vCPUs (AMD EPYC).", "optB88-vdW single point on a slab in our DFT code, with a search for lower electronic states, 2 runs (80 to 95 atoms): 68 to 137 s each on 16 vCPUs (AMD EPYC, Intel Xeon).", "RPBE single point on a slab in our DFT code, with a search for lower electronic states, 2 runs (80 to 95 atoms): 60 to 107 s each on 16 vCPUs (AMD EPYC).", "searches for saddles and their ends with a learned potential, and not DFT (95 atoms): 25 s on one shared H100.", "rev-vdW-DF2 force constants of an adsorbate by finite differences in our DFT code, 3 runs (95 atoms): 508 to 1,610 s each on 16 vCPUs (AMD EPYC, Intel Xeon)."]}